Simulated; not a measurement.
{"formula": "MgMoN2", "space_group": "P6_3/mmc", "property": "point defect", "of": {"defect": "Mo on Mg's site"}, "method": {"name": "DD-RSH-CAM supercell at one k-point, with the atoms held where r²SCAN left them after a search in PBEsol, and corrected for its size", "program": "VASP 6.6.1, with our DFT code for the band gap and the permittivities, and pydefect 0.10.1 for the correction", "known_error": "This sort of defect wasn't checked systematically, but donors' levels deeper than 0.1 eV were 0.4 eV from measured ones on average, and anion vacancies' 0.2 eV."}, "notes": ["Charges from +3 to −2 were calculated, in a supercell of 96 atoms whose images lie 10.1 Å apart. There, at one mean-value k-point, away from Γ, VASP relaxed 20 defect structures with PBEsol, and then, with r²SCAN, the best at each charge that the defect held. A relaxation stops, often at its first step in the second functional, once it is predicted to gain under 4 meV more in the first or 8 meV in the second, and that gain is counted. One that runs out of steps may have up to 50 meV left. The size correction (after Kumagai and Oba) uses a static permittivity of 11.0 to 17.3 by axis.", "VASP then ran DD-RSH-CAM on four of the defect's structures and on the perfect cell, with the atoms held. Those are the states that were stable in r²SCAN or might become so, and the hybrid hasn't tested any other charge. The valence-band top is the perfect cell's highest level, moved by r²SCAN's step from its k-point to the true top, and the gap of 1.3 eV is DD-RSH-CAM's by our DFT code. DD-RSH-CAM's share of exact exchange falls from 100% at short range to 9% at long range, which is the inverse of the crystal's electronic permittivity, and is half way between at 0.3 Å. Where a band edge is made of d levels whose shell isn't full, DD-RSH-CAM's gap can be far too wide: by 1 to 3 eV in the monoxides from MnO to NiO (Liu et al., 2020, J. Phys.: Condens. Matter 32, 015502). In our tests it is 0.7 eV too wide in TiO₂, whose shell is empty, and in LiCoO₂, whose cobalt has no moment, it is 6.5 eV where HSE06 gives 4.2.", "Where Mo has a partly filled d or f shell, its levels are less sure, since its structures and spins are r²SCAN's, and a hybrid too can misplace such a shell.", "Each charge's spin was chosen in PBEsol, at a k-point that splits degenerate levels, so a higher one may be the true one. Only the nearest neighbours are listed, so longer bonds may be left out."], "caution": "Some of these results are doubtful; see the notes after them.", "structure": {"cell": {"a": 2.909, "c": 10.527}, "sites": [["Mg", "2a", 0, 0, 0], ["Mo", "2c", "1/3", "2/3", 0.25], ["N", "4f", "1/3", "2/3", 0.6275]], "relaxed_in": "r²SCAN", "starting_structure": "a measured one from the Crystallography Open Database"}, "values": {"host_band_gap_eV": 1.26, "stable_charges": [1, 0], "further_charges_may_be_stable": true, "transition_levels": [{"charges": "+1/0", "above_valence_band_eV": null, "below_conduction_band_eV": null}]}, "ground_state": {"method": "r²SCAN", "program": "our DFT code", "energy_above_hull_meV_per_atom": 0, "magnetic_order": "none"}, "notes_on_the_results": {"notes": ["As the Fermi level rises through the gap, the defect's charge goes from +1 to 0. (+1/0) isn't settled: at a charge of 0, a further electron may well be held like the one before it, but this method can't show by how much. It isn't known whether the defect can turn negative.", "Counting from the valence-band top, the study from r²SCAN's energies, in HSE06's gap of 1.2 eV, has (+1/0) not settled.", "At a charge of +1, with three unpaired electrons and 78% of the atoms' spin on one Mo, it has 6 N at 2.17 Å, where Mg had 6 N at 2.15 Å.", "These further numbers aren't settled. By DD-RSH-CAM's own states, at +2, +1, 0 and −1, (+1/0) lies 0.07 eV inside the conduction band. The energy of so spread an electron depends on the cell. At its one k-point, the perfect crystal's lowest empty level lies 0.42 eV above the conduction-band bottom, and the electron gains up to 0.17 eV by exchange with itself.", "The remaining notes are on the crystal's structure and ground state.", "At its size, the gap in r²SCAN is typically 20 to 40% too narrow, by our tests, and can be under half the real one."]}, "run_times": {"this_property": ["Our DFT code, r²SCAN DFPT permittivity and Born charges with their ground state (8 atoms, 243 k-points, 243-point k-mesh for the density and further k-points of its own for the field's response): 22 s on 4 vCPUs (Intel Xeon).", "Our DFT code, RPA@r²SCAN dielectric matrix at one q-point with its ground state (8 atoms, 9 k-points, 693 empty bands, 150 eV screening cutoff): 9 s on 4 vCPUs (Intel Xeon).", "Our DFT code, DD-RSH-CAM single point, 2 runs (8 atoms, 243 k-points): 15 to 17 s each on 16 vCPUs (AMD EPYC).", "Our DFT code, DD-RSH-CAM's screened stand-in single point with band energies (8 atoms, 243 k-points, bands at 1 k-point): 25 s on 16 vCPUs (AMD EPYC).", "Our DFT code, r²SCAN single point (8 atoms, 192 k-points): 4 s on 4 vCPUs (AMD EPYC).", "Our DFT code, HSE06 single point with band energies (8 atoms, 243 k-points, bands at 1 k-point): 13 s on 16 vCPUs (AMD EPYC).", "Our DFT code, HSE06 single point (8 atoms, 243 k-points): 11 s on 16 vCPUs (AMD EPYC).", "Our DFT code, r²SCAN single point with band energies (8 atoms, 300 k-points, bands at 4 k-points): 5 s on 4 vCPUs (AMD EPYC).", "Our DFT code, r²SCAN DFPT Γ-point phonons, permittivity and Born charges with their ground state (8 atoms, 243 k-points, 243-point k-mesh for the density and further k-points of its own for the field's response): 12 s on 16 vCPUs (AMD EPYC).", "pydefect, finite-size charge corrections, 22 runs: 2 to 3 s each on 4 vCPUs, summing to 47 s.", "Its runs, timed or not, include those on the perfect crystal, and the semilocal search for the defect's structures."]}}